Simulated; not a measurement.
{"formula": "InTiS2", "space_group": "R-3m", "property": "relaxed structure and formation energy", "method": {"name": "r²SCAN", "program": "dft", "known_error": "On compounds other than oxides and halides in our tests, it missed measured formation enthalpies by 0.06 eV per atom and volumes by 1.6% on average. Its competing phases and elements may have used any of our builds. Put on one zero, their energies agreed within 0.13 meV per atom in nine of ten, but about one magnetic run in fifty ended in another state."}, "notes": ["The hull is built from a list of measured and predicted phases of these elements, in the same method. Most of those were relaxed by a learned potential and then loosely by DFT, which in a few left the potential's cell as it was.", "In our tests the cohesive energies of 22 transition metals missed by 0.4 eV per atom on average, and a compound carries its elements' errors in proportion.", "The states at the Fermi level are averaged over about 0.1 eV.", "The formation energy is relative to tetragonal In, ω-Ti (lower in r²SCAN than its usual form) and orthorhombic S₈.", "Our list of phases has no other structure of this formula, so none was compared."], "structure": {"cell": {"a": 3.386, "c": 25.791}, "sites": [["In", "3a", 0, 0, 0], ["Ti", "3b", 0, 0, 0.5], ["S", "6c", 0, 0, 0.1111]], "relaxed_in": "r²SCAN", "before_relaxation": {"source": "a calculated one from the Alexandria database", "space_group": "P1", "cell": {"a": 3.421, "b": 3.422, "c": 8.174, "alpha": 88.7, "beta": 88.74, "gamma": 60.16}, "sites": [["In", "1a", 0, 0, 0], ["Ti", "1a", 0.0148, 0.9657, 0.5], ["S", "1a", 0.3537, 0.3064, 0.3231], ["S", "1a", 0.6752, 0.6265, 0.6769]]}}, "values": {"formation_energy_eV_per_atom": -1.187, "energy_above_hull_meV_per_atom": 19, "cohesive_energy_eV_per_atom": 4.43, "band_gap_eV": 0.0, "states_at_fermi_level_per_eV_per_atom": 0.53, "unenhanced_sommerfeld_coefficient_mJ_per_K2_per_mol_of_atoms": 1.25, "density_g_per_cm3": 4.41, "volume_Å3_per_atom": 21.34, "magnetic_order": "none", "dimensions_of_bonding": 3, "is_polar": false, "nearest_neighbours_Å": {"Ti–S": 2.42, "In–S": 2.87}, "neighbours": {"In": "2 S at 2.87 Å (180° apart) and 6 In at 3.39 Å", "Ti": "6 S at 2.42 Å and 6 Ti at 3.39 Å [TiS₆ octahedron]", "S": "3 Ti at 2.42 Å and 1 In at 2.87 Å"}, "lowest_mixture_of_other_formulas": [{"formula": "Ti3S4", "space_group": "P6_3/m", "share_of_atoms": 0.583, "formation_energy_eV_per_atom": -1.663, "structure_is_by_analogy": true}, {"formula": "InS", "space_group": "P6_3/mmc", "share_of_atoms": 0.333, "formation_energy_eV_per_atom": -0.707, "structure_is_by_analogy": true}, {"formula": "In", "share_of_atoms": 0.083}], "energy_above_that_mixture_meV_per_atom": 19}, "notes_on_the_results": {"notes": ["DFT reaches this structure both by itself and after a learned potential has taken the relaxation's first steps. No distortion of lower symmetry was looked for, except any that an order of spins or orbitals brings, so the crystal may be unstable against one.", "The crystal's relaxation began in space group P1 with 4 atoms in the primitive cell, and ended within 0.03 Å of the higher symmetry of space group R-3m.", "Through its 6 S, Ti shares edges with 6 Ti. That count leaves out In.", "The InS in the mixture lies 5 meV per atom below a measured form, which is in space group Pnnm (COD 1540925).", "The relaxed crystal is itself among the listed phases, one from Alexandria.", "No lower state came from starting with parallel or opposed spins. The first, coarse run had moments, which died in the relaxation."]}, "run_times": {"relaxation_and_ground_state": ["The learned potential PET-MAD, first guess at the structure, which DFT may not use (4 atoms): 9 s on 4 vCPUs (Intel Xeon).", "r²SCAN single point, 8 runs (4 atoms): from 11 s (432 k-points, light settings) to 29 s (396 k-points, spin-polarised, light settings) on 4 vCPUs (Intel Xeon), summing to 2.4 min.", "r²SCAN single point, 4 runs (8 atoms, spin-polarised, light settings): from 5 s to 22 s (both of those: 216 k-points) on 16 vCPUs, summing to 41 s.", "r²SCAN relaxation, 3 runs (4 atoms): from 16 s (528 k-points, spin-polarised, 8 steps) to 24 s (2,800 k-points, 5 steps) on 16 vCPUs (AMD EPYC), summing to 59 s.", "r²SCAN relaxation, 2 runs (4 atoms, 192 k-points): 9 s (2 steps) and 21 s (8 steps) on 4 vCPUs (Intel Xeon).", "r²SCAN single point with band energies (4 atoms, 576 k-points, bands at 1,303 k-points): 21 s on 16 vCPUs (Intel Xeon).", "Together these used 44 vCPU-minutes."]}}